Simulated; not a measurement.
{"step": "CH2CNCH* → CHCNCH* + H*", "face": "Ir(111)", "about": "Part of a network of reactions for the thermal atomic layer deposition of Ir on itself. The slab was cut from the crystal at rev-vdW-DF2's lattice (a = 3.859 Å), and is 11.1 Å thick, with its lowest 67% of atoms held. In rev-vdW-DF2's tests of this slab with Cl, CO and an adatom, a finer k-mesh than the energies' moved an energy of adsorption by up to 0.02 eV (1.0%), a wider cell (where the site was the same) by 0.05 eV (2.3%), and more held layers by 0.06 eV (2.9%), where the percentages are of those energies' mean size.", "method": "Plane-wave PAW DFT in our DFT code. rev-vdW-DF2 made the structures and vibrations, from starts that learned potentials proposed, and r²SCAN+rVV10, optB88-vdW and RPBE are single points on those structures. optB88-vdW is close kin to rev-vdW-DF2, so their agreement shows little, and RPBE has no dispersion, so it binds large fragments too weakly. A star marks what is adsorbed. Each fragment is alone in its cell on a clean face, where a film that grows is crowded and rough. Energies are electronic, with no zero-point energy unless they say so. The slab is Ir96, with its lowest 64 atoms held, in a cell of 1.03 nm² by 27.5 Å, with a dipole correction. Its k-mesh is 2×2 shifted for structures and 3×3 shifted for energies, which are extrapolated from a Gaussian smearing of 0.2 eV. Each energy had a search for lower electronic states. rev-vdW-DF2's also tested for a magnet, and the other methods have spin only where it found one. Wavenumbers are with the slab held still, so by the reduced mass the stretch of a bond to one of its atoms is too low, by up to about half where that atom is much the lighter. Reactants and products are each at their lowest found, and apart, from runs that aren't among those timed here. Atoms count as bonded within 1.22 times the sum of their covalent radii plus 0.1 Å, and hollows of different stacking aren't told apart.", "search": "The learned potential PET-MAD began 18 scans and 40 guesses with the bonds half made, and refined the lowest, which it also tried at 24 other places. Another learned potential climbed from 32 copies of the lowest tops. DFT tried 1 of the lowest paths, and a lower one may exist. Moves between sites and conformers are taken to be faster than the step. One calculator jumped between all these structures, which is the likely cause of any warning on its trajectory's energy.", "known_errors": ["Against 15 barriers of small molecules on Ru, Rh, Ir and NiAl, derived from measurements (three are those of functionals that match molecular beams, one of them RPBE), the mean absolute error was 0.41 eV (46% of the mean size) in rev-vdW-DF2, 0.50 (55%) in r²SCAN+rVV10, 0.35 (39%) in optB88-vdW and 0.16 (18%) in RPBE. On average rev-vdW-DF2 put the 7 from the gas 0.56 eV (77%) too low, the 5 splittings on the surface 0.29 eV (31%) too low and the 3 recombinations 0.28 eV (22%) too high. In rev-vdW-DF2, 29 differences between them of over 0.2 eV (0.87 on average) were 58% off, and 86% had the right sign. So rev-vdW-DF2 missed our pass mark (0.2 eV and 25%, with differences under 50% off and 85% right in sign). RPBE met it. Trends between faces are barely tested. No measured case had a halogen, a precursor or a large ligand, or was on Mo or a silicide.", "A random 162 steps were searched again on PET-MAD alone, about three times as hard and from another seed. In rev-vdW-DF2 its top was over 0.1 eV lower (about 14% of a typical barrier) in 24, and that much higher in 11. Only 10 of the lower ones were converged saddles that lead to the products, and those were at most 0.5 eV lower.", "As a test of the program alone, VASP made r²SCAN+rVV10 single points on the same structures for 1099 steps of smaller fragments without spin. Its barriers differed from our DFT code's by a mean 0.004 eV (0.6% of their mean size), and by at most 0.03."], "outcome": "The top is a saddle that was converged on DFT's forces, with a negative curvature along its mode. DFT relaxations from its two sides gave the structures before and after it. Those could stop at 0.05 eV/Å, so either may be a shelf and no true minimum.", "top_above_the_reactants_eV": {"rev-vdW-DF2": 0.41, "r²SCAN+rVV10": 0.3, "optB88-vdW": 0.5, "RPBE": 0.47, "range": "0.20 eV, 48% of their mean size (0.20 eV without RPBE)"}, "reaction_energy_eV": {"rev-vdW-DF2": -0.23, "r²SCAN+rVV10": -0.35, "optB88-vdW": -0.17, "RPBE": -0.17, "range": "0.18 eV, 78% of their mean size (0.18 eV without RPBE)", "signs": "agree"}, "rates": {"about": "By transition-state theory, at kT/h over the highest in free energy of the top and the two sides, with no tunnelling, diffusion or count of equivalent paths. Where two fragments meet, a constant is per site, and is to be multiplied by both coverages. The adsorbate's atoms vibrate harmonically on a rigid slab, with imaginary modes and those under 50 cm⁻¹ raised to that, which understates the entropy of what is loosely bound.", "°C": [200, 300, 400], "forward": {"rev-vdW-DF2_zero_point_change_to_the_top_eV": -0.11, "rev-vdW-DF2_prefactor_over_the_top_at_300_°C_per_s": "6.5e+12", "log10_rate_constant_per_s": {"rev-vdW-DF2": [9.6, 10.2, 10.6], "r²SCAN+rVV10": [10.7, 11.1, 11.4], "optB88-vdW": [8.6, 9.4, 9.9], "RPBE": [8.9, 9.7, 10.2], "range": [2.1, 1.7, 1.5], "range_without_RPBE": [2.1, 1.7, 1.5]}}, "backward": {"rev-vdW-DF2_zero_point_change_to_the_top_eV": -0.01, "rev-vdW-DF2_prefactor_over_the_top_at_300_°C_per_s": "6.0e+12", "log10_rate_constant_per_s": {"rev-vdW-DF2": [6.1, 7.3, 8.1], "r²SCAN+rVV10": [6.0, 7.2, 8.0], "optB88-vdW": [5.7, 7.0, 7.9], "RPBE": [6.1, 7.3, 8.1], "range": [0.4, 0.3, 0.2], "range_without_RPBE": [0.4, 0.3, 0.2]}}}, "in_rev-vdW-DF2": {"apart": {"CH2CNCH*": "C to 1 Ir (×2); C to 2 Ir", "CHCNCH*": "C to 2 Ir (×2); C to 1 Ir", "H*": "H to 1 Ir"}, "along_the_path": {"before": {"eV_against_the_top_on_the_structures_mesh": -0.06, "parting_C5–H6_Å": 1.19, "bonded": "C to 1 Ir; C to 2 Ir (×2); H to 1 Ir"}, "top": {"eV_against_the_top_on_the_structures_mesh": 0.0, "parting_C5–H6_Å": 1.41, "bonded": "C to 1 Ir; C to 2 Ir (×2); H to 1 Ir"}, "after": {"eV_against_the_top_on_the_structures_mesh": -0.48, "parting_C5–H6_Å": 2.72, "bonded": "C to 1 Ir; C to 2 Ir (×2); H to 2 Ir"}}, "at_the_top": {"bonds_to_the_slab_Å": {"C1–Ir(s)": [2.01], "C4–Ir(s)": [2.04, 2.3], "C5–Ir(s)": [2.15, 2.2], "H6–Ir(s)": [1.68]}, "own_bonds_Å": {"C1–H2": 1.1, "C1–N3": 1.29, "N3–C4": 1.37, "C4–C5": 1.42, "C5–H7": 1.1}, "bader_charge_e": -0.33, "bader_charges_e": {"C1": 0.51, "H2": 0.07, "N3": -1.11, "C4": 0.26, "C5": -0.21, "H6": 0.05, "H7": 0.1}, "work_function_eV": {"clean": 5.75, "with_it": 5.42}, "d_band_centre_of_the_bonded_atoms_when_clean_eV": -2.13, "largest_move_of_a_slab_atom_Å": 0.17, "wavenumbers_cm-1": "628i 134 225 244 309 422 464 512 576 638 656 807 920 997 1120 1212 1315 1425 1882 3015 3039", "structure_Å": "C1 0.00 0.00 2.14; H2 -0.75 0.42 2.82; N3 1.06 -0.53 2.65; C4 1.98 -1.00 1.74; C5 2.60 -2.28 1.79; H6 4.02 -2.25 1.80; H7 2.45 -2.98 2.61; Ir(s) -0.25 0.03 0.14; Ir(s) 2.55 0.01 0.07; Ir(s) 1.22 -2.41 0.09; Ir(s) 3.96 -2.41 0.13"}}, "run_times": ["a search for a fragment's poses with the learned potential PET-MAD (103 atoms): 529 s on 16 vCPUs (Intel Xeon).", "a search for a step's saddles with the learned potential PET-MAD (103 atoms): 852 s on 16 vCPUs (AMD EPYC).", "rev-vdW-DF2 search for a saddle and its ends in our DFT code, with the learned potential PET-MAD choosing the steps (103 atoms): 1,742 s on 16 vCPUs (Intel Xeon).", "rev-vdW-DF2 relaxation of a slab in our DFT code (96 atoms): 58 s on 16 vCPUs (AMD EPYC).", "rev-vdW-DF2 single point on a slab in our DFT code, with a search for lower electronic states, 3 runs (96 to 103 atoms): 30 to 511 s each on 16 vCPUs (AMD EPYC).", "r²SCAN+rVV10 single point on a slab in our DFT code, with a search for lower electronic states, 2 runs (96 to 103 atoms): 206 to 1,054 s each on 16 vCPUs (AMD EPYC, Intel Xeon).", "optB88-vdW single point on a slab in our DFT code, with a search for lower electronic states, 2 runs (96 to 103 atoms): 52 to 371 s each on 16 vCPUs (AMD EPYC, Intel Xeon).", "RPBE single point on a slab in our DFT code, with a search for lower electronic states, 2 runs (96 to 103 atoms): 39 to 143 s each on 16 vCPUs (AMD EPYC, Intel Xeon).", "searches for saddles and their ends with a learned potential, and not DFT (103 atoms): 13 s on one shared H100.", "rev-vdW-DF2 force constants of an adsorbate by finite differences in our DFT code, 2 runs (103 atoms): 489 to 579 s each on 16 vCPUs (AMD EPYC)."]}